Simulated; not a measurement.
{"material": "amorphous SiO₂/largely crystalline HfO₂ with an oxide layer of 75% Sc and 25% Gd", "family": "dipole layers between amorphous silica and largely crystalline hafnia", "design": {"dopant": "Sc", "codopant": "Gd", "share": 25}, "added_cations_1e14_per_cm2": {"Gd": 1.81, "Sc": 5.44}, "method": "Learned potentials made this structure. NEP89 quenched the two films, and PET-MAD relaxed them, and then, with every mass set to 25 u, melted the middle of the stack at 5000 K, held it at 3200 K for 4.5 ps, cooled it to 1400 K in 9 ps and then to 100 K, and relaxed it. r²SCAN in VASP at 420 eV (PAW, Γ point, dipole correction) then relaxed it for up to 12 steps, towards 0.12 eV/Å. Atoms tagged 0 stayed where the potentials put them, and those tagged 2 moved as one body. A threshold shift is the vacuum step of a blank, which is the same stack with a layer of HfO₂, less this stack's. The learned potential is poor for open 4f shells, so it melted Y in place of Gd, and only the DFT relaxation tells the two apart. There Gd is trivalent, with its 4f electrons held in the core, so their levels are left out of the gap. Our DFT code has no PAW file of Eu, Gd or Yb with 4f in the core, so VASP calculated these cells. The undoped ones are our DFT code's.", "check_against_measurements": "This method missed its check: for six elements, differences between mean shifts were 0.32 V off, where 0.25 was allowed and predicting no change gives 0.44. That supports a large change's direction, and not its size. The other quantities are unchecked. Measured with Gd alone, in other stacks: about −0.35 V from a cap of unknown dose, though +0.11 V without the gate's silicon overlayer (Caraveo-Frescas et al., Applied Physics Letters, 2012). Measured with Sc alone, in other stacks: −0.05 V for a whole film of its oxide, with fixed charge taken out (Adachi et al., ECS Transactions 11(4), 157, 2007).", "limits": "There is no silicon channel, gate metal or fixed charge, and the layer was put at the interface by hand. The potentials have no explicit long-range electrostatics. PET-MAD's energies favour large dipoles more than r²SCAN's do, so it probably exaggerates differences between layers. The slab's free faces can set its gap. The melt's height is fixed by an assumed volume for each oxide, which the added thickness mostly repeats.", "note": "This is one small glass. Its step scatters from glass to glass by 0.6 to 1.2 V, depending on the layer, so only the mean of many is a prediction. A state's shares are of its weight inside VASP's PAW spheres, and another division would give other shares.", "zero_of_the_shifts": "The blank only adds HfO₂ to HfO₂, which should shift nothing, yet its vacuum step lies 0.26 ± 0.05 V from that of the stack with no layer, for an unknown cause. So the zero of these shifts is unsure by about that much, and those from the blank were mostly more negative than the measured ones.", "threshold_shift_of_all_cells_V": {"mean": -0.302, "standard_error": 0.073, "cells": 128, "mean_from_the_stack_with_no_layer": -0.037}, "r2SCAN": {"vacuum_step_hafnia_less_silica_eV": -0.14, "slab_gap_eV": 3.608, "highest_filled_state_shares": {"O": 0.93, "Si": 0.0, "Hf": 0.07, "Sc": 0.0, "Gd": 0.0}, "lowest_empty_state_shares": {"O": 0.07, "Si": 0.01, "Hf": 0.22, "Sc": 0.69, "Gd": 0.02}, "threshold_shift_V": -1.701, "largest_force_left_eV_per_angstrom": 0.168, "dopants": {"Gd": {"effective_coordination_number": 5.09, "oxygen_bond_angstrom": 2.286, "share_of_its_oxygens_on_Si": 0.45, "share_of_its_oxygens_on_Hf": 0.73}, "Sc": {"effective_coordination_number": 4.69, "oxygen_bond_angstrom": 2.098, "share_of_its_oxygens_on_Si": 0.38, "share_of_its_oxygens_on_Hf": 0.71}}, "Si_O_Si_bridges": 41, "oxygens_on_one_Si": 14, "O_O_bonds": 0}, "structure_from_the_learned_potentials": {"cell_angstrom": [10.5, 10.5, 29.0], "elements": "O Si O Si O O Si Si O Si O Si O O O O Si O O O O Si Si O O O Si O O O O O Si O O O O Si O O O O Si O O Si Si Si O O O Si O O Si O O O O O O Si Si O O O O O Si Si Si Si O Hf O O Hf O O O Hf Hf O O O Hf O Hf O Hf O O Hf O O O O Hf O O O O O Hf Hf O O Hf Hf O O Hf Hf O Hf O O Hf O O O O O O O O Hf O Hf O Hf O O O O O O Hf O O O Hf Hf Hf Sc Sc O O O O Sc O O Sc Gd O Gd O O O O Sc O Sc", "tags": "00111000011111000101011110011001010101110110101111110011011000000000001111222222211212111121222212111111212122222222212111122221112212121111211111111111111111111111", "positions_angstrom": [[10.264, 2.8, 5.491], [2.263, 7.018, 7.036], [0.684, 4.124, 12.395], [8.181, 2.133, 11.057], [3.836, 7.72, 10.919], [3.798, 2.827, 8.281], [10.419, 5.594, 7.531], [8.931, 3.667, 6.0], [3.517, 6.931, 6.033], [1.142, 7.913, 14.944], [4.984, 1.692, 10.157], [3.548, 2.35, 9.807], [7.416, 3.551, 11.295], [5.47, 9.695, 10.829], [2.628, 7.058, 8.616], [5.298, 7.05, 7.856], [6.586, 6.3, 8.449], [8.919, 1.666, 12.429], [7.691, 7.498, 8.514], [9.167, 6.554, 10.634], [1.378, 5.684, 6.852], [2.054, 0.653, 11.707], [4.372, 8.994, 11.777], [9.344, 2.414, 9.986], [0.565, 10.44, 11.312], [4.754, 1.205, 6.339], [3.985, 2.627, 6.676], [7.344, 0.922, 10.363], [5.896, 3.402, 16.474], [5.816, 10.239, 8.31], [1.142, 0.468, 6.122], [0.323, 8.047, 13.499], [9.658, 3.0, 8.561], [7.699, 1.837, 18.04], [2.437, 2.69, 6.128], [8.093, 2.867, 15.097], [10.167, 6.987, 8.308], [6.77, 5.05, 11.4], [3.018, 3.586, 10.704], [3.132, 9.999, 12.118], [7.506, 3.908, 5.214], [1.28, 8.19, 10.495], [5.903, 0.382, 9.844], [3.308, 9.922, 7.432], [5.239, 4.944, 11.923], [5.055, 7.336, 6.269], [0.467, 9.467, 9.948], [9.062, 7.501, 9.372], [6.525, 5.693, 9.939], [5.091, 5.955, 14.42], [9.414, 9.052, 9.796], [2.175, 4.412, 11.817], [1.452, 8.335, 6.528], [1.031, 9.946, 8.528], [2.492, 7.17, 10.227], [2.475, 1.197, 10.221], [5.306, 8.948, 6.046], [2.014, 5.884, 11.12], [7.515, 5.896, 12.59], [5.923, 6.235, 5.404], [10.247, 4.506, 8.714], [1.723, 9.815, 7.106], [6.281, 4.722, 5.975], [6.855, 5.044, 7.464], [4.933, 3.802, 6.047], [8.547, 2.899, 7.383], [9.44, 5.187, 6.31], [0.447, 2.175, 7.976], [0.943, 2.064, 6.407], [4.836, 10.209, 7.004], [6.454, 2.707, 15.13], [4.798, 4.711, 13.444], [0.76, 2.456, 15.364], [9.338, 6.183, 19.581], [0.519, 6.371, 23.723], [0.514, 8.813, 23.784], [9.269, 2.425, 23.362], [2.265, 6.42, 21.764], [4.015, 6.37, 23.721], [2.266, 1.173, 21.78], [2.265, 7.666, 23.353], [6.722, 7.548, 13.859], [7.423, 5.385, 20.082], [9.266, 9.145, 21.971], [7.497, 9.871, 17.572], [5.768, 2.425, 23.362], [4.88, 0.276, 17.454], [6.322, 0.609, 18.956], [7.606, 6.647, 15.623], [2.091, 6.541, 19.664], [5.763, 6.424, 21.763], [6.656, 8.954, 15.309], [0.518, 5.008, 22.246], [2.266, 3.891, 21.965], [7.517, 8.813, 23.786], [0.517, 3.57, 23.78], [7.79, 10.222, 20.095], [9.266, 7.669, 23.354], [9.056, 4.98, 17.863], [3.651, 7.857, 20.009], [8.463, 7.655, 18.406], [4.601, 8.278, 16.508], [3.907, 5.321, 20.048], [9.82, 2.706, 14.011], [4.016, 10.26, 22.262], [0.444, 10.434, 20.113], [9.269, 6.421, 21.767], [6.752, 7.966, 17.155], [7.518, 10.261, 22.264], [5.768, 3.896, 21.967], [7.518, 1.128, 23.739], [2.267, 2.423, 23.362], [0.516, 10.26, 22.263], [9.27, 3.891, 21.963], [7.52, 5.007, 22.244], [0.52, 1.126, 23.739], [4.014, 8.811, 23.782], [9.417, 9.489, 19.042], [4.018, 1.125, 23.738], [5.513, 3.31, 13.928], [2.165, 10.108, 18.004], [3.165, 4.366, 13.201], [9.723, 4.806, 14.417], [5.768, 9.149, 21.975], [7.52, 3.57, 23.777], [5.767, 1.177, 21.78], [5.766, 7.667, 23.353], [3.325, 4.054, 16.133], [4.06, 2.471, 17.297], [2.407, 2.301, 18.38], [4.016, 5.007, 22.245], [2.265, 9.146, 21.971], [5.776, 8.536, 18.91], [9.267, 1.172, 21.781], [0.257, 7.725, 19.493], [7.515, 6.373, 23.717], [0.563, 5.194, 20.064], [2.198, 0.84, 19.66], [5.348, 2.479, 18.904], [3.979, 10.485, 19.974], [4.016, 3.568, 23.778], [9.315, 5.818, 16.067], [3.776, 8.945, 18.297], [5.38, 6.66, 19.765], [1.183, 0.462, 16.349], [9.643, 9.825, 13.141], [3.358, 1.319, 15.657], [0.031, 7.322, 16.016], [5.093, 8.583, 13.161], [1.859, 1.68, 12.909], [8.315, 0.754, 16.401], [1.623, 9.413, 15.3], [8.244, 8.505, 13.036], [3.669, 6.202, 16.131], [6.983, 3.931, 18.341], [6.335, 1.092, 15.211], [9.912, 6.191, 12.524], [9.607, 0.572, 14.698], [2.764, 6.974, 17.813], [5.909, 6.082, 17.889], [2.334, 6.838, 14.879], [4.947, 10.117, 15.496], [10.005, 0.078, 17.44], [2.545, 2.82, 14.621]]}, "structure_after_r2SCAN": {"cell_angstrom": [10.5, 10.5, 29.0], "elements": "O Si O Si O O Si Si O Si O Si O O O O Si O O O O Si Si O O O Si O O O O O Si O O O O Si O O O O Si O O Si Si Si O O O Si O O Si O O O O O O Si Si O O O O O Si Si Si Si O Hf O O Hf O O O Hf Hf O O O Hf O Hf O Hf O O Hf O O O O Hf O O O O O Hf Hf O O Hf Hf O O Hf Hf O Hf O O Hf O O O O O O O O Hf O Hf O Hf O O O O O O Hf O O O Hf Hf Hf Sc Sc O O O O Sc O O Sc Gd O Gd O O O O Sc O Sc", "tags": "00111000011111000101011110011001010101110110101111110011011000000000001111222222211212111121222212111111212122222222212111122221112212121111211111111111111111111111", "positions_angstrom": [[10.264, 2.8, 5.491], [2.263, 7.018, 7.036], [0.538, 4.132, 12.248], [8.123, 2.087, 10.985], [3.82, 7.699, 10.89], [3.798, 2.827, 8.281], [10.419, 5.594, 7.531], [8.931, 3.667, 6.0], [3.517, 6.931, 6.033], [0.917, 7.733, 14.695], [4.948, 1.678, 10.165], [3.504, 2.307, 9.778], [7.338, 3.488, 11.206], [5.413, 9.702, 10.873], [2.628, 7.058, 8.616], [5.298, 7.05, 7.856], [6.586, 6.3, 8.449], [8.781, 1.579, 12.372], [7.691, 7.498, 8.514], [9.096, 6.461, 10.608], [1.378, 5.684, 6.852], [1.975, 0.616, 11.59], [4.269, 8.986, 11.758], [9.328, 2.396, 9.973], [0.492, 10.432, 11.223], [4.754, 1.205, 6.339], [3.985, 2.627, 6.676], [7.32, 0.875, 10.276], [5.386, 2.949, 16.245], [5.816, 10.239, 8.31], [1.142, 0.468, 6.122], [0.126, 7.968, 13.243], [9.658, 3.0, 8.561], [7.156, 1.333, 17.742], [2.437, 2.69, 6.128], [7.674, 2.502, 15.101], [10.167, 6.987, 8.308], [6.627, 4.949, 11.328], [2.858, 3.511, 10.615], [3.016, 9.963, 12.071], [7.506, 3.908, 5.214], [1.266, 8.171, 10.465], [5.851, 0.359, 9.847], [3.308, 9.922, 7.432], [5.078, 4.786, 11.762], [5.055, 7.336, 6.269], [0.438, 9.423, 9.914], [9.049, 7.454, 9.385], [6.457, 5.674, 9.909], [4.875, 5.767, 14.251], [9.384, 8.999, 9.828], [2.037, 4.358, 11.721], [1.452, 8.335, 6.528], [1.031, 9.946, 8.528], [2.469, 7.139, 10.217], [2.47, 1.097, 10.107], [5.306, 8.948, 6.046], [2.022, 5.843, 11.056], [7.318, 5.791, 12.535], [5.923, 6.235, 5.404], [10.247, 4.506, 8.714], [1.723, 9.815, 7.106], [6.281, 4.722, 5.975], [6.855, 5.044, 7.464], [4.933, 3.802, 6.047], [8.547, 2.899, 7.383], [9.44, 5.187, 6.31], [0.447, 2.175, 7.976], [0.943, 2.064, 6.407], [4.836, 10.209, 7.004], [6.048, 2.329, 14.922], [4.617, 4.52, 13.277], [0.452, 2.123, 15.255], [8.869, 5.764, 19.345], [-0.013, 5.945, 23.416], [-0.018, 8.387, 23.478], [8.737, 1.999, 23.055], [1.733, 5.994, 21.458], [3.483, 5.944, 23.415], [1.734, 0.747, 21.474], [1.733, 7.24, 23.047], [6.491, 7.395, 13.75], [6.901, 4.999, 19.766], [8.733, 8.719, 21.665], [7.075, 9.384, 17.536], [5.236, 1.999, 23.056], [4.457, -0.128, 17.226], [5.803, 0.224, 18.776], [7.28, 6.39, 15.408], [1.607, 6.149, 19.387], [5.231, 5.998, 21.457], [6.437, 8.766, 15.246], [-0.014, 4.582, 21.94], [1.734, 3.465, 21.658], [6.985, 8.387, 23.48], [-0.016, 3.144, 23.474], [7.268, 9.816, 19.874], [8.734, 7.243, 23.048], [8.692, 4.576, 17.627], [3.159, 7.425, 19.748], [8.085, 7.158, 18.023], [4.238, 7.928, 16.242], [3.361, 4.884, 19.741], [9.385, 2.427, 14.124], [3.484, 9.834, 21.956], [-0.086, 10.018, 19.824], [8.737, 5.995, 21.461], [6.304, 7.579, 16.957], [6.985, 9.835, 21.958], [5.236, 3.47, 21.661], [6.986, 0.702, 23.433], [1.735, 1.997, 23.056], [-0.016, 9.834, 21.957], [8.738, 3.465, 21.656], [6.988, 4.581, 21.937], [-0.012, 0.7, 23.432], [3.482, 8.385, 23.476], [8.893, 9.065, 18.797], [3.486, 0.699, 23.431], [5.326, 3.104, 13.689], [1.676, 9.608, 17.795], [2.994, 4.216, 13.104], [9.362, 4.496, 14.424], [5.235, 8.723, 21.668], [6.988, 3.144, 23.471], [5.235, 0.751, 21.474], [5.234, 7.241, 23.047], [2.931, 3.783, 16.058], [3.607, 2.121, 17.113], [1.842, 1.73, 17.983], [3.484, 4.581, 21.939], [1.733, 8.72, 21.665], [5.303, 8.032, 18.693], [8.735, 0.746, 21.475], [-0.234, 7.3, 19.236], [6.982, 5.947, 23.411], [0.072, 4.784, 19.784], [1.673, 0.375, 19.382], [4.876, 2.111, 18.699], [3.48, 10.062, 19.695], [3.484, 3.142, 23.472], [8.976, 5.649, 15.989], [3.333, 8.536, 18.052], [4.871, 6.166, 19.457], [0.71, 0.154, 16.226], [9.409, 9.663, 12.914], [3.121, 1.095, 15.384], [-0.294, 7.115, 15.65], [4.863, 8.556, 13.198], [1.774, 1.678, 12.731], [7.732, 0.114, 16.119], [1.451, 9.206, 15.097], [7.957, 8.396, 12.93], [3.361, 5.89, 15.948], [6.62, 3.479, 18.011], [5.916, 0.725, 14.841], [9.724, 5.985, 12.552], [9.275, 0.259, 14.577], [2.329, 6.625, 17.547], [5.378, 5.656, 17.538], [2.046, 6.595, 14.616], [4.475, 9.798, 15.196], [9.507, -0.403, 17.189], [2.216, 2.644, 14.472]]}, "run_times": ["melt and quench of 2 cells with the learned potential PET-MAD, 64 runs (164 atoms): 2,049 to 6,253 s each on 4 vCPUs (AMD EPYC, Intel Xeon).", "r²SCAN relaxation in VASP, 128 runs (164 atoms): 1,185 to 4,456 s each on 16 vCPUs (AMD EPYC, Intel Xeon).", "HSE06 single point in VASP, 4 runs (164 atoms): 1,251 to 1,996 s each on 16 vCPUs (AMD EPYC, Intel Xeon)."]}